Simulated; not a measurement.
{"formula": "Nb5S4", "space_group": "I4/m", "property": "orbital make-up of the electronic states", "method": {"name": "r²SCAN, with Löwdin's projections of the states", "program": "our DFT code", "known_error": "In our tests on 61 crystals, our DFT code and VASP agreed within 0.05 eV on a centre and 1 point on a share nine times in ten, but another choice of orbitals often changes a share by 10 to 60% of itself, and typically moves a centre by 0.1 eV, or by 0.3 for an early metal's d and 0.7 for a metal's p."}, "notes": ["Our DFT code projects the states on free atoms' orbitals, made orthogonal by Löwdin's method, and our own script averages over energy, so counts and shares are approximate.", "A shell's centre is the mean energy of the middle 80% of its filled states, over all its element's atoms, and its marks are the means around their 10% and 90% points. Its count includes its share of the bonds, so a formally empty shell has one too.", "Energies are from the Fermi level, and states are counted down to −17 eV. A shell may have gaps between its marks, so its centre is a mean and needn't be a level. Weight in a distant band can pull a mark far out, and the centre too.", "Densities of states are of both spins, and are converged to about 5%, except beside narrow peaks and in dips. Those at the Fermi level are averaged over about 0.1 eV, so beside a steep edge they take in its tail.", "The rest of the states lies in shells that aren't named, such as most elements' outer s, or in no orbital, as between the atoms. Most metals' empty p shells aren't projected on, so their neighbours' counts and shares take in part of that weight."], "structure": {"cell": {"a": 9.664, "c": 3.332}, "sites": [["Nb", "2a", 0, 0, 0], ["Nb", "8h", 0.2981, 0.3746, 0], ["S", "8h", 0.0608, 0.2735, 0]], "relaxed_in": "r²SCAN", "starting_structure": "a calculated one from the Alexandria database"}, "values": {"filled_shells": {"Nb 4d": {"electrons_per_atom": 4.3, "centre_eV": -3.14, "lower_mark_eV": -8.0, "upper_mark_eV": -0.7}, "S 3p": {"electrons_per_atom": 4.3, "centre_eV": -5.7, "lower_mark_eV": -7.2, "upper_mark_eV": -3.5}}, "states_at_the_fermi_level_per_eV_per_atom": 0.53, "mean_states_per_eV_per_atom_in_ranges_from_the_fermi_level": {"−1.5 to 0 eV": 0.45, "−0.3 to 0 eV": 0.47, "0 to 0.3 eV": 0.46, "0 to 1.5 eV": 0.6}, "shares_at_the_fermi_level_percent": {"Nb 4d": 84, "S 3p": 9, "the rest": 7}, "states_at_the_fermi_level_per_eV_per_atom_of_its_element": {"Nb 4d": 0.81, "S 3p": 0.11}}, "ground_state": {"method": "r²SCAN", "program": "our DFT code", "energy_above_hull_meV_per_atom": 12, "magnetic_order": "none"}, "notes_on_the_results": {"notes": ["Within 1.5 eV of the Fermi level the density of states, per eV and atom and averaged over about 0.1 eV, is highest (1.03) at the lower end of that range. Within 1.5 eV of the Fermi level it is lowest (0.33) at −0.30 eV."]}, "run_times": {"this_property": ["Our DFT code, r²SCAN single point with density of states (9 atoms, 11×11×11 k-mesh, 21×21×21 k-mesh for the density of states): 52 s on 16 vCPUs (AMD EPYC)."]}}